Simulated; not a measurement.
{"formula": "Ba2PdPt4As3", "space_group": "P-4m2", "property": "plasma frequency and Fermi velocity", "method": {"name": "r²SCAN", "program": "The DFT code and BoltzTraP2 26.3.1", "known_error": "In our tests on 28 metals, its plasma frequencies missed the measured ones by 13% in the median and were mostly too high, most of all in the magnets Fe and FeSn, at 1.7 and 2.6 times the measured."}, "notes": ["BoltzTraP2 interpolated the bands from 252 irreducible k-points. The sums over the Fermi surface are at 300 K, without spin–orbit coupling. The plasma frequency is Drude's, unscreened. All electrons are taken to have one mean free path λ, which isn't calculated. Correlations that make electrons heavier are left out."], "values": {"plasma_frequency_eV": 3.61, "rms_fermi_velocity_1e5_m_per_s": 4.66, "resistivity_times_mean_free_path_1e-16_ohm_m2": 18.0, "lowest_plasma_frequency_eV": 2.64, "highest_plasma_frequency_eV": 4.01, "resistivity_times_mean_free_path_along_best_axis_1e-16_ohm_m2": 14.9, "resistivity_times_mean_free_path_along_worst_axis_1e-16_ohm_m2": 30.9}, "structure": {"cell": {"a": 4.557, "c": 10.076}, "sites": [["Ba", "2g", 0, 0.5, 0.2427], ["Pd", "1a", 0, 0, 0], ["Pt", "1c", 0.5, 0.5, 0.5], ["Pt", "1d", 0, 0, 0.5], ["Pt", "2g", 0, 0.5, 0.8689], ["As", "1b", 0.5, 0.5, 0], ["As", "2g", 0, 0.5, 0.6221]], "relaxed_in": "r²SCAN", "starting_structure": "a calculated one from the Alexandria database"}, "ground_state": {"method": "r²SCAN", "program": "dft", "energy_above_hull_meV_per_atom": 114, "magnetic_order": "none"}, "notes_on_the_results": {"notes": ["The plasma frequency is 4.01 eV in the ab plane and 2.64 along c, with a root mean square of 3.61. On their own k-mesh, these sums have 0.48 states per eV and atom at the Fermi level.", "The resistivity times λ is 14.9 × 10⁻¹⁶ Ω m² in the ab plane and 30.9 along c, with a harmonic mean of 18.0."]}, "run_times": {"this_property": ["r²SCAN single point with band energies (10 atoms, 216 k-points, bands at 50 k-points): 43 s on 4 vCPUs (Intel Xeon).", "r²SCAN single point with band energies, 4 runs (10 atoms, 216 k-points): from 22 s (bands at 105 k-points) to 83 s (bands at 320 k-points) on 16 vCPUs (Intel Xeon), summing to 3.7 min.", "BoltzTraP2, band interpolation and Boltzmann transport, 3 runs (10 atoms, 7 bands): from 3 s (105 irreducible k-points) to 4 s (50 irreducible k-points) on 4 vCPUs (AMD EPYC), summing to 10 s.", "Together these used 62 vCPU-minutes."]}}